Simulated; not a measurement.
{"formula": "C26H28Cl2N4O2RuS2", "space_group": "C2", "property": "spin–orbit splittings at the band edges", "method": {"name": "r²SCAN with spin–orbit coupling", "program": "dft", "known_error": "In our tests on 11 semiconductors with no atom heavier than tellurium, r²SCAN's split-off energies were typically 5% under the measured ones (in Carrier and Wei, arXiv:cond-mat/0403409), while its gaps are usually too narrow, and its spin splittings have had only one test against measurement (Sakano et al., arXiv:1205.3005)."}, "notes": ["The bands, and so the gap, were made self-consistent with spin–orbit coupling, with no atom moved.", "Coordinates of k are in the reciprocal axes of the conventional cell.", "The remaining notes are on the crystal's structure and ground state.", "In a crystal of molecules, the gap in r²SCAN+rVV10 was typically 35 to 45% narrower than by G₀W₀ in our tests."], "values": {"r²SCAN_gap_without_the_coupling_eV": 2.37, "r²SCAN_gap_with_the_coupling_eV": 2.36, "valence_top_at": "near k = (0.29, 0.04, −0.29)", "conduction_bottom_at": "zone-boundary point k = (1, 0, 0)", "valence_spin_splitting_meV": 12, "conduction_spin_splitting_meV": 0, "conduction_spin_splitting_coefficient_α_eV_Å": "under 0.05"}, "structure": {"cell": {"a": 15.641, "b": 10.202, "c": 8.16, "beta": 94.87}, "sites": [["N", "4c", 0.0313, 0, 0.1653], ["N", "4c", 0.1323, 0.1458, 0.9949], ["H", "4c", 0.0347, 0.7369, 0.1844], ["H", "4c", 0.0508, 0.1618, 0.4154], ["H", "4c", 0.061, 0.5993, 0.6617], ["H", "4c", 0.0692, 0.4895, 0.0399], ["H", "4c", 0.0896, 0.3232, 0.4671], ["H", "4c", 0.1049, 0.0804, 0.6945], ["H", "4c", 0.1013, 0.5046, 0.2558], ["H", "4c", 0.1374, 0.8879, 0.253], ["H", "4c", 0.1465, 0.2176, 0.3355], ["H", "4c", 0.1567, 0.3957, 0.1277], ["H", "4c", 0.1617, 0.6989, 0.029], ["H", "4c", 0.1825, 0.2916, 0.849], ["H", "4c", 0.2011, 0.9428, 0.5401], ["H", "4c", 0.194, 0.4966, 0.8305], ["Ru", "2a", 0, 0.1607, 0], ["C", "4c", 0.016, 0.7825, 0.7528], ["C", "4c", 0.0261, 0.919, 0.7591], ["C", "4c", 0.0696, 0.7048, 0.667], ["C", "4c", 0.0841, 0.2472, 0.3726], ["C", "4c", 0.0948, 0.9755, 0.6855], ["C", "4c", 0.095, 0.4386, 0.1504], ["C", "4c", 0.1136, 0.9698, 0.1769], ["C", "4c", 0.1346, 0.7646, 0.5887], ["C", "4c", 0.149, 0.8987, 0.5999], ["C", "4c", 0.1696, 0.0483, 0.0953], ["C", "4c", 0.1964, 0.212, 0.934], ["C", "4c", 0.2237, 0.661, 0.0037], ["C", "4c", 0.2403, 0.5569, 0.9013], ["O", "4c", 0.0535, 0.379, 0.7419], ["S", "4c", 0.0218, 0.3114, 0.1966], ["Cl", "4c", 0.1983, 0.6706, 0.4685]], "relaxed_in": "r²SCAN+rVV10", "starting_structure": "a measured one from the Crystallography Open Database"}, "ground_state": {"method": "r²SCAN+rVV10", "program": "dft", "energy_above_hull_meV_per_atom": 263, "magnetic_order": "none"}, "notes_on_the_results": {"notes": ["Without the coupling, neither edge is a threefold level that lies clear of the other bands, so no split-off energy is given.", "Spins at the valence edge: the band's two branches lie 12 meV apart, with their spins along [3 0 2]. The edge is a valley away from the k-points at which time reversal makes them meet, so it has no linear coefficient. Of such points the band comes nearest to the edge at the zone-boundary point k = (0, 0, 0.5), 8.5 meV lower, near which its branches part by 2αk, with α of 0.09 eV Å along [3 0 −2] and next to nothing across it.", "Spins at the conduction edge: the band's two branches lie within 1 meV of each other. Near the zone-boundary point k = (1, 0, 0) they have no splitting that is linear in k, or one with a coefficient under 0.05 eV Å. The fit gives about 0.026, which is too small to be resolved here.", "The remaining notes are on the crystal's structure and ground state.", "Its volume ends 5% smaller than in the measured structure from which it began. The calculation leaves out thermal and zero-point expansion."]}, "run_times": {"this_property": ["r²SCAN single point, 2 runs (65 atoms): 19 s (18 k-points) and 41 s (72 k-points) on 16 vCPUs (Intel Xeon).", "r²SCAN single point with band energies, 2 runs (65 atoms, 18 k-points): 39 s (bands at 17 k-points) and 76 s (bands at 45 k-points) on 16 vCPUs (Intel Xeon).", "r²SCAN+SOC single point with band energies (65 atoms, 18 k-points, with a search for the band edges over many further k-points): 4.3 min on 16 vCPUs (Intel Xeon).", "Together these used 1.9 vCPU-hours."]}}